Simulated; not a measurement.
{"formula": "Mg3P2", "space_group": "Ia-3", "property": "point defect", "of": {"defect": "interstitial Li"}, "method": {"name": "r²SCAN supercell at one k-point, searched from several starting structures in PBEsol, corrected for its size, and set against HSE06's band edges", "program": "VASP 6.6.1, with our DFT code for the band edges and the permittivity, and pydefect 0.10.1 for the correction"}, "notes": ["Charges from +1 to −1 were calculated, in a supercell of 80 atoms whose images lie 12.0 Å apart. There, at one mean-value k-point, away from Γ, VASP relaxed eight defect structures with PBEsol, and then, with r²SCAN, the best at each charge that the defect held. A relaxation stops, often at its first step in the second functional, once it is predicted to gain under 4 meV more in the first or 8 meV in the second, and that gain is counted. One that runs out of steps may have up to 50 meV left. The size correction (after Kumagai and Oba) uses a static permittivity of 11.0.", "Aligned by the mean electrostatic potential, HSE06's valence-band top lies 0.31 eV below r²SCAN's, and its conduction-band bottom 0.03 eV below r²SCAN's, whose gap is 1.97 eV with the supercell's settings. Unless it is said below, a deep level stays put while those edges move, so its depth changes by that edge's shift.", "Only its likeliest places were calculated, so a lower one may have been missed. Only the nearest neighbours are listed, so longer bonds may be left out.", "The remaining notes are on the crystal's structure and ground state.", "The gap in r²SCAN is typically 20 to 30% too narrow, by our tests."], "structure": {"cell": {"a": 12.011}, "sites": [["Mg", "48e", 0.1038, 0.1362, 0.6299], ["P", "8a", 0, 0, 0], ["P", "24d", 0.2737, 0, 0.25]], "relaxed_in": "r²SCAN", "starting_structure": "a measured one from the Crystallography Open Database"}, "values": {"host_band_gap_eV": 2.24, "stable_charges": [1, 0], "transition_levels": [{"charges": "+1/0", "above_valence_band_eV": 2.2, "below_conduction_band_eV": 0.04, "kind": "shallow donor"}], "formation_energy_with_fermi_level_at_valence_band_top_eV": {"+1": -1.72, "0": 0.48}, "formation_energy_with_fermi_level_in_mid_gap_eV": -0.6, "growth_for_these_energies": {"favours_the_defect": "most", "chemical_potentials_from_elements_at_0_K_eV": {"Li": -0.65}, "in_equilibrium_with": ["elemental Mg", "solid LiMgP from the Materials Project"]}}, "ground_state": {"method": "r²SCAN", "program": "our DFT code", "energy_above_hull_meV_per_atom": 0, "magnetic_order": "none"}, "notes_on_the_results": {"notes": ["The level (+1/0) is shallow: no deeper state of its electron was found by a search that began in PBEsol, and a hydrogen-like model with a calculated band mass of 0.35 free-electron masses binds it by roughly 0.04 eV.", "At a charge of +1, it has 4 P at 2.60 to 2.65 Å and 6 Mg at 2.92 to 2.98 Å.", "From its element at 0 K, whatever else that would form, it costs 0.64 eV less.", "With the Fermi level less than 1.72 eV above the valence-band top its energy is below zero, so it would form until it had pushed the Fermi level back."], "on_the_method": {"known_error": "This sort of defect wasn't checked systematically, but donors' levels deeper than 0.1 eV were 0.4 eV from measured ones on average, and anion vacancies' 0.6 eV; formation energies were 0.5 eV off for Schottky and Frenkel pairs, nearly all in halides, and a like calculation of neutral oxygen vacancies was 0.8 eV off."}}, "run_times": {"this_property": ["Our DFT code, r²SCAN single point (40 atoms, 3×3×3 k-mesh): 14 s on 4 vCPUs (AMD EPYC).", "Our DFT code, HSE06 single point (40 atoms, 3×3×3 k-mesh): 93 s on 32 vCPUs (AMD EPYC).", "Our DFT code, r²SCAN single point with band energies (40 atoms, 3×3×3 k-mesh, bands at 4 k-points): 8 s on 16 vCPUs (AMD EPYC).", "Our DFT code, r²SCAN DFPT Γ-point phonons, permittivity and Born charges with their ground state (40 atoms, 3×3×3 k-mesh, further k-points of its own for the field's response): 2.4 min on 16 vCPUs (AMD EPYC).", "pydefect, finite-size charge corrections, 8 runs: 2 to 4 s each on 4 vCPUs, summing to 21 s.", "Its runs, timed or not, include those on the perfect crystal, and any on an element, but not those behind its hull of competing phases."]}}